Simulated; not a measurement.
{"film": "amorphous In–Ga oxide (In:Ga = 1:2)", "defect": "one F in place of an O", "series": "F atoms in place of O in amorphous In–Ga oxide (In:Ga = 1:2), from site to site", "method": "Plane-wave PAW DFT in our DFT code, at the one k-point (¼, ¼, ¼) and at the film's own fixed lattice. r²SCAN found the structures, with the middle of a smooth cutoff at 330 eV in the searches and then at 540 eV. HSE06, DD-PBE0 and HISS are single points at those structures, at 510 eV. DD-PBE0 has 1/ε∞ = 0.284 of exact exchange, by the film's calculated ε∞, and HISS is a double range-separated hybrid. An even number of electrons was relaxed without spin, and then tested for a lower magnetic state in r²SCAN, but not in the hybrids. \"HSE06, relaxed\" is no single point, but has each structure converged again in HSE06. At each charge DFT relaxed starting structures about the site. Where a first round of those gave a form of the wanted sort, with an even number of electrons, a learned potential proposed more. The lowest form of that sort was taken, which needn't be the lowest in the cell. Where hops were searched, it then settled, step by step, into any lower minimum that it reaches with its charge kept, either over less than 0.2 eV or, if that minimum is no hop away, by a way no higher than its lowest hop. The film wasn't annealed about it. At +1 it's the ion F⁻ at the chosen O's site, or within 2.5 Å of it. At −1, r²SCAN searched for a form that traps two further electrons on metals, of which one lies within 4.2 Å of that site or of the ion. Where there is none, or the level (+1/−1) lies over the conduction edge, it's a shallow donor as far as this search shows, and any such trap is at most metastable. Its starts had the ion at or beside its site, so that form and level are for an ion that has had no time to diffuse away. Parting into a neutral vacancy and a distant ion is often lower, and is estimated apart, where both were calculated. That adds the vacancy's formation energy to that of the added ion that is its cell's lowest in r²SCAN, with no interaction or barrier. Charge 0 wasn't searched, since all three traps of one electron that we tested gave it to the band in a larger cell. A formation energy has the Fermi level at the same method's conduction edge, counts F from ½F₂ and O from ½O₂ at rest, and has Kumagai and Oba's correction for a charge's images. A level (q/q′) is the Fermi level at which those charges' lowest forms tie. Unless they say otherwise, levels are counted from the same method's conduction edge in the perfect cell, with its atoms at rest, so a positive one is in the band. The valence edge is that cell's highest filled level, and a level under it means that the holes would rather be in the band. Two charges' forms may lie at different places, and what is calculated from both then includes the energy of that move. The edges are from a 2×2×2 mesh through Γ. Electrons that spread over more than a quarter of the atoms are the band's, and give no value. Atoms' charges and spins, lengths and harmonic wavenumbers are r²SCAN's, the last with all but the defect's own atoms held. A free energy adds the ideal gases, those atoms' modes and an O₂'s spin states, less the chosen O's three modes for each O of the film that those atoms include or replace, and no other change in the film's vibrations or edges. To see whether the glass itself had relaxed, each of r²SCAN's forms was undone and relaxed, which can miss a gain. A form one hop away wasn't, and may include one. It's the end of a hop that was recorded, and others may end lower. In, Ga and Zn count as bonded to O, F or N within 2.65, 2.35 and 2.5 Å, and to Cl within 0.35 more. Two anions are bonded within 2.1 Å, or 2.3 with Cl. A metal's count of O leaves out an added O₂. Its bond to O is broken or made if it passes that length by 0.15 Å on both sides. Coordinates are in Å from the middle of the defect's anions, or from the O that has most of a lone hole, as are a form's distances to the chosen site and to other forms. The film's change leaves out any atom that is added or taken out, with its bonds.", "film's_making": "The film is modelled by 8 cubic, periodic and stoichiometric cells of 180 atoms, with no surface and no hydrogen of their own. A learned potential cooled each from a melt, at 10 K/ps from 1,900 to 700 K, at no pressure. r²SCAN relaxed the cells to zero pressure, though a cube keeps a shear stress of about 1 GPa, and aged them: it put a vacancy (neutral, and +2) or a proton at each O, or a hydride beside each metal atom, relaxed, undid that and relaxed again, and kept any form that was over 0.04 eV lower with no O–O or metal–metal bond. A wider search can still find lower ones. A sputtered or ALD film isn't made so, and its structure may differ.", "known_errors": "At 30 sites of ten such defects in three compositions, r²SCAN's search was repeated with up to twice the starts and other random shakes. Of their 55 forms, 51 kept their energy within 0.05 eV. The other four differed by 0.3 to 0.5 eV (20 to 35% of r²SCAN's mean gap), two each way, so a search can miss a lower form. The two that fell were among the five traps beside F or Cl, so the level (+1/−1) may well be too high, there by 0.15 eV. In cells four times as large, relaxed again in r²SCAN at the lower cutoff and with no new search, 55 formation energies moved by 0.13 eV, and 39 levels by 0.12 (root mean squares; both about 9% of that gap). Those of charged added O, of two holes and of two trapped electrons moved by up to 0.5. At the same structures, 16 r²SCAN levels differed in VASP by 0.04 eV, and 47 formation energies by 0.08 (root mean squares; 3 and 6% of that gap). From each method's conduction edge, 27 two-electron levels of added O, and of N, F or Cl in an O's place, lay on average 0.60 eV higher in r²SCAN than in the RPA with G₀W₀'s edge, and 0.42 higher in HSE06 (20 and 14% of G₀W₀'s gap). DD-PBE0's and HISS's differed from the RPA's by 2 and 4% of it (root mean squares).", "lab_check": "No energy or level of this defect in an amorphous film was compared with a measurement, so those and their trends with composition are unchecked. In crystals, the enthalpies of making ZnF₂ and GaF₃ from their metals' oxides and F₂, with O₂ given off, were compared with measured ones, at 298 K and with r²SCAN's harmonic modes. HSE06's were 2.5% off (0.05 eV for each F; a root mean square), within our bar of 0.2 eV, r²SCAN's and DD-PBE0's 3%, and HISS's 6%. In crystalline In₂O₃ and ZnO, r²SCAN's search found no form that traps further electrons. That agrees with measured films of In₂O₃ and (Mg,Zn)O, in which F is a shallow donor, though most of their F gives no carrier. HSE06's gap of amorphous InGaZnO₄ is 21% under measured ones, and DD-PBE0's and HISS's are 8 to 9% over.", "cell": {"atoms": "In24 Ga48 O108", "side_Å": 13.1, "film's_density_g/cm³": 5.82}, "site": "cell 2, site 164 (In2Ga), an O that was chosen at random, apart from its cell's others", "that_O_in_the_perfect_film": {"its_metals_(and_how_many_O_each_has)": "Ga at 1.84 Å (4 O), In at 2.11 Å (5 O), In at 2.19 Å (6 O)", "Bader_charge_e": -1.29, "electron's_potential_energy_over_the_mean_at_O_eV": -0.01, "atoms_within_3.5_Å_of_it_xyz": "O 0.00 0.00 0.00; Ga 1.58 -0.53 0.77; In -1.69 -1.24 0.30; In -0.82 2.04 0.06; O -2.58 0.67 -0.11; O 1.04 -0.58 2.53; O 1.80 -0.07 -2.22; Ga 0.18 0.64 -2.89; O 2.21 -2.10 -0.09; O 2.99 0.59 0.47; O -0.25 2.31 -2.10; O -1.47 -0.11 -2.81; O -2.13 -0.44 2.42; O 1.13 3.12 0.07; Ga 1.99 -1.95 -1.92; O -1.67 2.08 2.15"}, "cell's_gap_eV": {"r²SCAN": 1.99, "HSE06": 3.05, "DD-PBE0": 4.08, "HISS": 4.0, "HSE06, relaxed": 3.09}, "calculated_static_permittivity_in_the_correction": 12.8, "charges": [{"charge": "+1", "starting_structures": "26", "it_is": "a fluoride ion", "its_anions": [{"atom": "F", "its_metals_(and_how_many_O_each_has)": "Ga at 1.90 Å (3 O), In at 2.23 Å (4 O)", "Bader_charge_e": -0.8}], "from_the_chosen_site_Å": 0.3, "film's_change": {"furthest_move": "O by 0.38 Å", "bonds_broken": "1 Ga–O"}, "atoms_within_3.5_Å_xyz": "F 0.00 0.00 0.00; Ga 1.65 -0.41 0.85; In -1.94 -1.03 0.39; O -2.48 0.98 -0.07; In -0.92 2.54 0.14; O 0.96 -0.36 2.52; O 1.70 0.19 -2.17; O 2.19 -1.91 -0.10; Ga 0.13 0.94 -2.88; O 2.94 0.78 0.48; Ga 1.92 -1.69 -1.92; O -1.53 0.22 -2.81; O -2.15 -0.19 2.45; O -0.28 2.61 -2.03; O 1.06 3.22 0.41", "its_own_atoms'_wavenumbers_cm⁻¹": [440, 263, 148], "formation_energy_eV": {"r²SCAN": -0.54, "HSE06": -0.33, "DD-PBE0": 0.1, "HISS": 0.03, "HSE06, relaxed": -0.3}, "of_which_the_images'_correction_in_r²SCAN_eV": 0.09, "to_add_for_a_free_energy_eV": {"against": "1 bar of F₂ and 0.2 bar of O₂", "100 °C": -0.07, "250 °C": -0.1, "400 °C": -0.13}}, {"charge": "−1", "starting_structures": "45, of which 20 shared their charge with a band, or had no bond to hold it", "it_is": "a fluoride ion, with two electrons trapped near it", "its_anions": [{"atom": "F", "its_metals_(and_how_many_O_each_has)": "In at 2.08 Å (5 O), Ga at 2.10 Å (3 O), In at 2.36 Å (6 O)", "Bader_charge_e": -0.79}], "trapped_electrons": {"of_the_highest_filled_level": "In with 3 O has 26% (and gains 0.72 e), Ga with 3 O has 17% (and gains 0.40 e)", "closest_of_those_metals": "In–Ga at 2.78 Å, against 3.38 in the perfect film"}, "from_the_chosen_site_Å": 1.72, "film's_change": {"furthest_move": "In by 0.59 Å", "move_over_0.5_Å": "1 In", "bonds_broken": "1 In–O"}, "atoms_within_3.5_Å_xyz": "F 0.00 0.00 0.00; In -1.32 1.19 -1.08; Ga 0.97 -1.78 -0.54; In -0.81 -0.47 2.16; O 0.72 -1.91 1.30; O 0.68 2.16 -1.30; O -2.19 1.04 1.01; O 2.43 -0.61 -0.84; O -2.69 -0.52 -1.29; Ga 2.60 1.31 -0.98; O 0.79 1.18 2.73; O -2.49 -1.50 1.36; In -1.60 -2.56 -1.25", "its_own_atoms'_wavenumbers_cm⁻¹": [469, 260, 186], "trapped_electrons'_Kohn–Sham_level_from_the_conduction_edge_eV": {"r²SCAN": -0.8, "HSE06": -1.43, "DD-PBE0": -2.36, "HISS": -2.0, "HSE06, relaxed": -1.49}, "formation_energy_eV": {"r²SCAN": 0.35, "HSE06": 0.17, "DD-PBE0": -0.26, "HISS": -0.11, "HSE06, relaxed": 0.13}, "of_which_the_images'_correction_in_r²SCAN_eV": 0.12, "to_add_for_a_free_energy_eV": {"against": "1 bar of F₂ and 0.2 bar of O₂", "100 °C": -0.06}}], "between_the_charges'_forms_in_r²SCAN_Å": {"+1 and −1": 1.9}, "levels_from_the_conduction_edge_eV": {"(+1/−1)": {"r²SCAN": 0.44, "HSE06": 0.25, "DD-PBE0": -0.18, "HISS": -0.07, "HSE06, relaxed": 0.21}}, "stablest_of_these_charges_at_the_conduction_edge,_before_any_hop": {"r²SCAN": "+1", "HSE06": "+1", "DD-PBE0": "−1", "HISS": "−1", "HSE06, relaxed": "+1"}, "those_methods_agree_on_it": false, "formation_energy_of_this_site's_bare_vacancy,_before_any_settling_elsewhere,_by_charge_eV": {"+2": {"r²SCAN": 4.76, "HSE06": 4.98, "DD-PBE0": 5.91, "HISS": 6.09, "HSE06, relaxed": 5.04}, "0": {"r²SCAN": 3.7, "HSE06": 3.52, "DD-PBE0": 3.61, "HISS": 4.0, "HSE06, relaxed": 3.51}}, "energy_of_filling_it_from_½F₂,_with_electrons_at_the_conduction_edge_eV": {"from charge 0 to +1": {"r²SCAN": -4.24, "HSE06": -3.85, "DD-PBE0": -3.52, "HISS": -3.97, "HSE06, relaxed": -3.81}, "from charge +2 to +1": {"r²SCAN": -5.3, "HSE06": -5.31, "DD-PBE0": -5.81, "HISS": -6.06, "HSE06, relaxed": -5.33}}, "if_it_parts_into_that_vacancy_and_a_distant_ion": {"added_ions_compared_in_this_cell": 2, "formation_energy_of_the_lowest_at_−1_eV": {"r²SCAN": -3.27, "HSE06": -3.26, "DD-PBE0": -3.76, "HISS": -3.96, "HSE06, relaxed": -3.28}, "its_sum_with_the_neutral_vacancy's_eV": {"r²SCAN": 0.43, "HSE06": 0.26, "DD-PBE0": -0.15, "HISS": 0.04, "HSE06, relaxed": 0.23}, "that_sum_over_the_searched_form_at_−1_eV": {"r²SCAN": 0.08, "HSE06": 0.09, "DD-PBE0": 0.11, "HISS": 0.15, "HSE06, relaxed": 0.1}, "level_(+1/−1)_with_that_sum,_from_the_conduction_edge_eV": {"r²SCAN": 0.48, "HSE06": 0.29, "DD-PBE0": -0.12, "HISS": 0.01, "HSE06, relaxed": 0.26}}, "notes": ["In r²SCAN, HSE06 and relaxed HSE06 it's a shallow donor here, unless the ion can leave its site behind, and this form at −1 is at most metastable."], "note_on_the_runs": "A run of rough relaxations has up to four, with the time of all and the steps of the longest.", "run_times": ["rough r²SCAN relaxations of a search, in our DFT code, 24 runs (180 atoms): 128 to 2,975 s each on 4 vCPUs (AMD EPYC, Intel Xeon).", "relaxations with a learned potential, and not DFT (180 atoms): 5 s on one shared H100.", "r²SCAN relaxation and single point, in our DFT code, 3 runs (180 atoms): 210 to 426 s each on 8 vCPUs (AMD EPYC, Intel Xeon).", "single points in HSE06, DD-PBE0, HISS, with the search for lower states, in our DFT code, 3 runs (180 atoms): 40 to 41 s each on one H100.", "HSE06 relaxation and single point, in our DFT code, 3 runs (180 atoms): 22 to 25 s each on one H100.", "r²SCAN force constants by finite differences, in our DFT code, 3 runs (180 atoms): 232 to 561 s each on 8 vCPUs (AMD EPYC, Intel Xeon).", "the molecule F₂ in each method, with its modes, in our DFT code (2 atoms): 392 s on 8 vCPUs (Intel Xeon).", "the molecule O₂ in each method, in our DFT code (2 atoms): 44 s on one H200.", "rough r²SCAN relaxations of a search, in our DFT code (180 atoms): 43 s on 8 vCPUs (AMD EPYC).", "single points in r²SCAN, HSE06, DD-PBE0, HISS, with the search for lower states, in our DFT code (180 atoms): 136 s on one H100.", "single points in HSE06, with the search for lower states, in our DFT code (180 atoms): 40 s on one H100."]}